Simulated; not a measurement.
{"formula": "SrMgGe", "space_group": "Pnma", "property": "Seebeck coefficient against doping and temperature", "of": {"carriers": "electrons"}, "method": {"name": "Boltzmann equation at a constant relaxation time, on r²SCAN's bands with spin–orbit coupling", "program": "The DFT code and BoltzTraP2 26.3.1", "known_error": "In our tests on 18 doped crystals with gaps under 1 eV in r²SCAN, it missed 76 measured coefficients by 24 μV/K in the median, and nine in ten by under 100. Our checks add no k-points between the lines that a note describes, so a value can occasionally be off by several times what they show, above all where many bands cross near an edge, as in a supercell."}, "notes": ["The undoped values hang on the gap, and the coefficient above all on the assumption that electrons and holes have the same relaxation time. At 300 K they hold only for a perfect crystal, since a real one's defects can outnumber so few carriers.", "Each mass is that of one parabolic band with as many electrons and the same conductivity or Seebeck coefficient. Those are of the electrons alone, and count the undoped crystal's own among them.", "The values without an axis are for grains of all orientations side by side.", "While one sign of carrier conducts, the coefficient depends on how the relaxation time changes with energy, and not on its length. The second set of values has scattering in proportion to the density of states, which in doped crystals missed measurements by more, nearly always falling short, and sometimes had the wrong sign.", "Doping only moves the Fermi level in the static crystal's bands, which is crude at 10²¹ per cm³. Phonon drag and polarons are left out, and whether the crystal can be so doped or so heated isn't calculated.", "The remaining notes are on the crystal's structure and ground state.", "A real form can lie above another if it is made at high pressure or temperature. DFT can also misrank two forms, as r²SCAN puts rutile above anatase, and hcp Co above bcc."], "caution": "Some of these results are doubtful; see the notes after them.", "structure": {"cell": {"a": 7.842, "b": 4.605, "c": 8.567}, "sites": [["Sr", "4c", 0.0151, 0.25, 0.1834], ["Mg", "4c", 0.1413, 0.25, 0.5629], ["Ge", "4c", 0.2803, 0.25, 0.8914]], "relaxed_in": "r²SCAN", "starting_structure": "a calculated one from the Materials Project"}, "values": {"net_doping_per_cm3": [1e+18, 1e+19, 1e+20, 1e+21], "seebeck_coefficient_microvolt_per_K": {"300 K": [-405, -219, -118, -65], "600 K": [-153, -334, -228, -114], "900 K": [-66, -137, -277, -147]}, "seebeck_coefficient_with_scattering_by_density_of_states_microvolt_per_K": {"300 K": [-351, -156, 19, -30], "600 K": [-128, -216, -73, -33], "900 K": [-20, -60, -125, -53]}, "seebeck_coefficient_by_axis_microvolt_per_K": {"a": {"300 K": [-418, -242, -159, -78], "600 K": [14, -320, -272, -131], "900 K": [12, -64, -296, -160]}, "b": {"300 K": [-401, -213, -101, -55], "600 K": [-260, -335, -204, -99], "900 K": [-143, -199, -263, -133]}, "c": {"300 K": [-418, -243, -161, -76], "600 K": [null, -340, -271, -132], "900 K": [null, null, -300, -166]}}, "conductivity_over_relaxation_time_1e18_per_ohm_m_s": {"300 K": [0.1, 1.0, 7.3, 39], "600 K": [0.35, 0.74, 5.5, 38], "900 K": [1.7, 1.8, 4.8, 36]}, "conductivity_over_relaxation_time_by_axis_1e18_per_ohm_m_s": {"a": {"300 K": [0.031, 0.31, 2.9, 24], "600 K": [0.22, 0.33, 2.6, 24], "900 K": [1.2, 1.1, 2.7, 23]}, "b": {"300 K": [0.24, 2.3, 15, 65], "600 K": [0.61, 1.5, 11, 62], "900 K": [2.5, 2.8, 8.5, 58]}, "c": {"300 K": [0.037, 0.37, 3.6, 28], "600 K": [0.23, 0.39, 3.2, 28], "900 K": [1.3, 1.3, 3.2, 28]}}, "undoped_seebeck_coefficient_microvolt_per_K": {"300 K": -193, "600 K": -94, "900 K": -57}, "undoped_seebeck_coefficient_with_scattering_by_density_of_states_microvolt_per_K": {"300 K": -248, "600 K": -90, "900 K": -15}, "undoped_seebeck_coefficient_by_axis_microvolt_per_K": {"a": {"300 K": 240, "600 K": 77, "900 K": 21}, "b": {"300 K": -425, "600 K": -219, "900 K": -136}, "c": {"300 K": 93, "600 K": null, "900 K": null}}, "undoped_conductivity_over_relaxation_time_1e18_per_ohm_m_s": {"300 K": 0.0081, "600 K": 0.34, "900 K": 1.7}, "undoped_conductivity_over_relaxation_time_by_axis_1e18_per_ohm_m_s": {"a": {"300 K": 0.005, "600 K": 0.23, "900 K": 1.2}, "b": {"300 K": 0.015, "600 K": 0.56, "900 K": 2.5}, "c": {"300 K": 0.0044, "600 K": 0.23, "900 K": 1.3}}, "undoped_carriers_of_each_sign_per_cm3": {"300 K": 5.2e+16, "600 K": 3e+18, "900 K": 1.9e+19}, "fermi_level_above_the_conduction_band_bottom_eV": {"300 K": [-0.06, 0.01, 0.11, 0.25], "600 K": [-0.13, -0.07, 0.05, 0.23], "900 K": [-0.15, -0.14, -0.02, 0.21]}, "conductivity_mass_in_electron_masses": {"300 K": [0.28, 0.28, 0.39, 0.73], "600 K": [0.43, 0.44, 0.51, 0.74], "900 K": [0.59, 0.59, 0.62, 0.77]}, "seebeck_mass_in_electron_masses": {"300 K": [0.51, 0.53, 0.95, 2.2], "600 K": [1.0, 1.0, 1.3, 2.1], "900 K": [1.5, 1.5, 1.6, 2.0]}, "highest_power_factor_over_relaxation_time_1e10_W_per_m_K2_s": {"300 K": 17, "600 K": 49, "900 K": 79}, "doping_at_that_power_factor_per_cm3": {"300 K": 7e+20, "600 K": 9e+20, "900 K": 1e+21}, "seebeck_coefficient_at_that_power_factor_microvolt_per_K": {"300 K": -76, "600 K": -118, "900 K": -147}, "with_a_coefficient_of_at_least_100_microvolt_per_K": {"highest_power_factor_over_relaxation_time_1e10_W_per_m_K2_s": {"300 K": 15}, "doping_at_that_power_factor_per_cm3": {"300 K": 3e+20}, "seebeck_coefficient_at_that_power_factor_microvolt_per_K": {"300 K": -101}}, "gap_of_these_bands_eV": 0.27}, "ground_state": {"method": "r²SCAN", "program": "dft", "energy_above_hull_meV_per_atom": 11, "magnetic_order": "none"}, "notes_on_the_results": {"notes": ["The undoped crystal's own electrons and holes change the coefficient by 10 μV/K or more up to 10¹⁹ per cm³ at 600 K and up to 10²⁰ at 900 K, and the second set's often at heavier doping and lower temperature too. Those values hang on the gap, and on giving electrons and holes the same relaxation time. r²SCAN usually makes a gap too narrow. HSE06 gives these bands a gap of 0.35 eV.", "The bands have a gap of 0.27 eV, against a gap of 0.31 eV without spin–orbit coupling.", "Within 0.3 eV of their bottom, the conduction bands have minima at Γ (one valley), at the zone-boundary point k = (0, 0.5, 0.5) (one valley, shared by 2 bands, 0.12 eV higher), at a point near k = (0, 0.43, 0) (2 valleys, 0.12 eV higher) and at Γ (one valley, 0.20 eV higher). Here k is in the reciprocal axes of the conventional cell. Valleys with a barrier of under 15 meV between them count as one. Where two bands cross, the interpolation can make the crossing look like a valley.", "The sums count the calculated bands' states within 1.2 eV of the band edges, with BoltzTraP2's limit on the Fermi function's argument (fd._FD_XMAX) set to 60. For the second set, our script finds the mean squared velocity at each energy in bins of 0.005 meV, on up to eight randomly shifted k-meshes.", "BoltzTraP2 interpolated the bands from 574 k-points that symmetry leaves distinct, and misses further points near the edges by about 1 meV. The crystal's lattice planes lie up to 8.6 Å apart, so each k-point near a band edge was put on a line of 16 across the zone, at right angles to those planes. As a check, the sums were repeated with lines of half as many, and with a Fourier series that is smoother from one line to the next, and on a coarser mesh of the interpolated bands, each time with other random shifts. That changes the given tables of Seebeck coefficients and conductivities by 4% or less, with a coefficient's size taken as at least 86 μV/K and at most 500. Any that it changes by over 5%, or doesn't give, is null, as is an axis's coefficient wherever its conductivity is. So is any mass or power factor that rests on one, or itself changes by over 10%, or whose best doping isn't settled.", "The highest power factor is sought among the dopings of 10¹⁷ to 10²¹ per cm³ that give the coefficient the carriers' own sign, and leave the Fermi level within 0.5 eV of the gap. At 900 K it is still rising at one of those limits. At 300 K its coefficient is under 100 μV/K in size, so the carriers' own conduction of heat would leave a poor thermoelectric.", "The remaining notes are on the crystal's structure and ground state.", "The crystal lies 11 meV per atom above another structure of this formula, one built by analogy with a form of BaMgGe, in space group P4/nmm.", "In r²SCAN, a gap as narrow as this crystal's is often half the real one, or less."]}, "run_times": {"this_property": ["r²SCAN+SOC single point with band energies, 6 runs (12 atoms, 60 k-points): from 15 s (bands at 7 k-points) to 1.7 min (bands at 180 k-points) on 16 vCPUs, summing to 5.4 min.", "BoltzTraP2, band interpolation and Boltzmann transport, 4 runs (12 atoms, 10 bands): from 25 s to 43 s (both of those: 574 irreducible k-points) on 4 vCPUs (AMD EPYC), summing to 2.4 min.", "BoltzTraP2, band interpolation and search for valleys (12 atoms, 10 bands, 220 irreducible k-points): 7 s on 4 vCPUs (AMD EPYC).", "Together these used 96 vCPU-minutes."]}}